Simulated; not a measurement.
{"formula": "TbAgTe2", "space_group": "P-42_1m", "property": "phonon spectrum", "method": {"name": "harmonic phonons by finite displacements in r²SCAN+rVV10", "program": "Our DFT code for the forces and phonopy 4.13 for the interpolation, with our own scripts for the force constants and sums", "known_error": "In our tests of r²SCAN on insulators without moments, the highest optical frequency at Γ, without any longitudinal shift, was typically 1.3% from the measured one (91 crystals) and the entropy at 298 K 1.2% (62), with nine in ten within about 6 and 4%, but one soft polar mode was 30% too low."}, "notes": ["The force constants are from frozen waves at 6 distinct wavevectors, on a superlattice that is at least 9 Å across.", "The LO–TO splitting is from Born charges and ε∞ found by perturbation theory in our DFT code with r²SCAN.", "The optical frequencies at Γ are without the shift of the longitudinal modes.", "On a superlattice under 10 Å across the displacements may be off by 5% or more, since it has few of the long waves on which they rest.", "The sums over the modes are given whether or not the crystal survives to each temperature, and leave out anharmonicity and thermal expansion.", "The sums also lack the part of the 4f electrons that are held in the core.", "An instability between the calculated wavevectors could be missed, as could a weak one to a uniform strain.", "The Debye temperature is that of a Debye spectrum with the same mean frequency, and can lie far from the usual one, which rests on the sound waves.", "The dispersion's lines are in the reciprocal axes of the conventional cell, and run from Γ up to the wave that doubles the primitive cell. A point with * is interpolated, which is least sure for the lowest branches, and can make a real mode imaginary. At ζ = 0 the longitudinal modes have their shift for that direction. On a superlattice under 10 Å across, a low mode with * can be off by half or more, as one was in our test of HfVGe.", "Our tests of these vibrations against measurement had no crystal with a partly filled 4f shell in the core.", "The values leave out spin–orbit coupling.", "The remaining notes are on the crystal's structure and ground state.", "Tb is calculated as trivalent, with its 4f electrons held in the core, so their moment and levels are left out. Its PAW file is pslibrary's, regenerated with an added f projector that was set by agreement with VASP.", "r²SCAN+rVV10 puts Cu's and Ag's filled d levels too high, so such a compound's gap is typically 0.6 to 1.1 eV too narrow, and can close.", "The ground state's values with spin–orbit coupling are our DFT code's without it, plus the changes that VASP finds in r²SCAN, since our DFT code can't add it with our PAW files that hold 4f electrons in the core."], "values": {"has_imaginary_modes": false, "highest_frequency_cm-1": 172, "optical_frequencies_at_gamma_cm-1": [40, 40, 40, 54, 67, 67, 74, 79, 102, 102, 108, 108, 109, 118, 128, 128, 129, 134, 146, 146, 154], "highest_longitudinal_frequency_at_gamma_cm-1": 172, "frequencies_at_zone_boundary_cm-1": {"A": [29, 29, 35, 35, 63, 63, 66, 66, 75, 75, 82, 82, 94, 94, 109, 109, 127, 127, 128, 128, 148, 148, 152, 152], "R": [34, 34, 42, 42, 50, 50, 56, 56, 70, 70, 96, 96, 103, 103, 110, 110, 125, 125, 135, 135, 139, 139, 153, 153], "X": [35, 35, 36, 36, 53, 53, 71, 71, 72, 72, 78, 78, 100, 100, 111, 111, 122, 122, 128, 128, 141, 141, 169, 169], "M": [36, 36, 36, 36, 38, 38, 54, 54, 80, 80, 93, 93, 106, 106, 111, 111, 126, 126, 129, 129, 144, 144, 149, 149], "Z": [36, 36, 42, 42, 43, 64, 71, 71, 78, 78, 82, 93, 93, 101, 111, 111, 121, 128, 128, 131, 145, 148, 148, 157]}, "dispersion_cm-1": {"(ζ, 0, 0)": {"ζ = 0": [0, 0, 0, 40, 40, 41, 54, 67, 67, 74, 79, 102, 103, 108, 109, 118, 118, 128, 129, 129, 134, 146, 154, 172], "ζ = 1/8*": [10, 14, 18, 40, 42, 43, 53, 66, 67, 75, 81, 101, 101, 108, 109, 117, 119, 126, 127, 130, 136, 144, 157, 172], "ζ = 1/4*": [20, 24, 32, 40, 47, 49, 53, 64, 68, 75, 85, 96, 97, 106, 109, 116, 120, 123, 126, 130, 138, 142, 162, 172], "ζ = 3/8*": [28, 32, 37, 39, 49, 54, 63, 64, 69, 74, 82, 90, 96, 104, 109, 114, 121, 122, 126, 129, 140, 141, 166, 171], "ζ = 1/2": [35, 35, 36, 36, 53, 53, 71, 71, 72, 72, 78, 78, 100, 100, 111, 111, 122, 122, 128, 128, 141, 141, 169, 169]}, "(ζ, ζ, 0)": {"ζ = 0": [0, 0, 0, 40, 40, 41, 54, 67, 67, 74, 79, 102, 103, 108, 109, 118, 118, 128, 129, 129, 134, 146, 154, 172], "ζ = 1/8*": [13, 15, 26, 40, 41, 48, 53, 64, 69, 75, 83, 96, 103, 108, 109, 116, 119, 124, 129, 130, 137, 146, 155, 172], "ζ = 1/4*": [24, 27, 39, 39, 42, 50, 58, 67, 72, 75, 81, 89, 104, 108, 110, 112, 118, 124, 129, 129, 138, 146, 155, 169], "ζ = 3/8*": [31, 35, 37, 39, 40, 48, 54, 56, 76, 80, 88, 92, 106, 107, 110, 111, 123, 126, 128, 129, 140, 145, 152, 160], "ζ = 1/2": [36, 36, 36, 36, 38, 38, 54, 54, 80, 80, 93, 93, 106, 106, 111, 111, 126, 126, 129, 129, 144, 144, 149, 149]}, "(0, 0, ζ)": {"ζ = 0": [0, 0, 0, 40, 40, 40, 54, 67, 67, 74, 79, 102, 102, 108, 108, 109, 128, 128, 129, 134, 146, 146, 149, 163], "ζ = 1/8*": [16, 16, 28, 40, 40, 41, 58, 68, 68, 76, 80, 99, 99, 108, 109, 109, 128, 128, 129, 134, 146, 146, 149, 162], "ζ = 1/4*": [29, 29, 39, 39, 42, 51, 69, 69, 69, 79, 84, 91, 91, 106, 110, 110, 127, 128, 128, 132, 147, 147, 147, 160], "ζ = 3/8*": [36, 36, 40, 40, 43, 61, 70, 70, 81, 82, 82, 84, 90, 103, 111, 111, 124, 128, 128, 131, 145, 148, 148, 158], "ζ = 1/2": [36, 36, 42, 42, 43, 64, 71, 71, 78, 78, 82, 93, 93, 101, 111, 111, 121, 128, 128, 131, 145, 148, 148, 157]}}, "density_of_states": {"bin_width_cm-1": 10, "percent_of_modes": [0, 0, 2, 11, 8, 7, 7, 7, 6, 5, 11, 3, 12, 6, 7, 6, 2, 0]}, "mean_frequency_cm-1": 93, "mean_frequency_by_element_cm-1": {"Ag": 67, "Tb": 94, "Te": 105}, "debye_temperature_of_the_mean_frequency_K": 178, "widest_gap_cm-1": 0, "zero_point_energy_meV_per_atom": 17.2, "vibrational_free_energy_meV_per_atom": {"50 K": 15, "100 K": 7, "200 K": -26, "298 K": -70, "600 K": -251, "1000 K": -550}, "vibrational_entropy_J_per_K_mol_atoms": {"50 K": 10.1, "100 K": 22.7, "200 K": 38.5, "298 K": 48.1, "600 K": 65.4, "1000 K": 78.1}, "isochoric_heat_capacity_J_per_K_mol_atoms": {"50 K": 14.5, "100 K": 21.2, "200 K": 23.9, "298 K": 24.5, "600 K": 24.8, "1000 K": 24.9}, "isochoric_specific_heat_at_298_K_J_per_g_K": 0.187, "mean_on_site_force_constant_N_per_m": {"Ag": 33, "Tb": 99, "Te": 94}, "rms_displacement_along_one_axis_at_298_K_Å": {"Ag": 0.159, "Tb": 0.107, "Te": 0.109}, "rms_displacement_along_one_axis_at_0_K_Å": {"Ag": 0.053, "Tb": 0.038, "Te": 0.04}, "rms_displacement_by_axis_at_298_K_Å": {"Ag": {"c": 0.162, "perpendicular to c": 0.158}, "Tb": {"c": 0.107, "perpendicular to c": 0.108}, "Te": {"c": 0.109, "perpendicular to c": 0.11}}}, "structure": {"cell": {"a": 7.106, "c": 4.643}, "sites": [["Ag", "2a", 0, 0, 0], ["Tb", "2c", 0, 0.5, 0.1949], ["Te", "4e", 0.2031, 0.7031, 0.7099]], "relaxed_in": "r²SCAN+rVV10", "starting_structure": "a calculated one from the Materials Project"}, "ground_state": {"method": "r²SCAN+rVV10", "program": "our DFT code", "energy_above_hull_meV_per_atom": 0, "magnetic_order_without_4f_moments": "none"}, "notes_on_the_results": {"notes": ["The zone's boundary is listed only where a wave doubles the cell. The softest mode there has 47% of its kinetic energy on Te, 32% on Tb and 21% on Ag.", "The spectrum has no gap wider than 6 cm⁻¹."]}, "run_times": {"this_property": ["Our DFT code, r²SCAN+rVV10 single point (8 atoms, 128 k-points): 19 s on 4 vCPUs (AMD EPYC).", "Our DFT code, r²SCAN+rVV10 single point, 33 runs: from 12 s (8 atoms, 128 k-points) to 41 s (16 atoms, 64 k-points) on 16 vCPUs (AMD EPYC), summing to 15 min.", "Our DFT code, r²SCAN DFPT permittivity and Born charges with their ground state (8 atoms, 90 k-points, 1,400-point k-mesh for the field's response in a reduced basis): 2.2 min on 16 vCPUs (AMD EPYC).", "phonopy, phonon spectrum and thermal properties from given force constants (8 atoms): 2 s on 4 vCPUs (AMD EPYC).", "phonopy, phonon density of states from given force constants (8 atoms): 2 s on 4 vCPUs (AMD EPYC).", "phonopy, phonon dispersion from given force constants (8 atoms): 2 s on 4 vCPUs (AMD EPYC).", "Together these used 4.5 vCPU-hours."]}}